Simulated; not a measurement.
{"formula": "Ru2AuAl3", "space_group": "Cmmm", "property": "electric field gradients and quadrupole couplings", "method": {"name": "r²SCAN", "program": "dft", "known_error": "These runs use's own PAW data, which differ from the ground state's."}, "notes": ["The gradients are for atoms at rest. Vzz is the tensor's principal value of largest size. A coupling is the size of eQVzz/h, for the isotope's tabulated quadrupole moment Q (Stone, IAEA, INDC(NDS)-0833, 2021). A site's number counts its element's sites in the structure's order.", "Spin–orbit coupling is left out, which can move the gradients at and beside Au. In our tests it moved some heavy elements' by next to nothing, and Bi's in Bi₂Se₃ by over half."], "caution": "Some of these results are doubtful; see the notes after them.", "structure": {"cell": {"a": 4.208, "b": 12.739, "c": 3.108}, "sites": [["Ru", "4i", 0, 0.3397, 0], ["Au", "2a", 0, 0, 0], ["Al", "2c", 0.5, 0, 0.5], ["Al", "4j", 0, 0.179, 0.5]], "relaxed_in": "r²SCAN", "starting_structure": "a guess, made by putting other elements into another crystal's structure, and relaxing or resizing it with learned potentials"}, "values": {"sites": {"Ru": {"Vzz_1e21_V_per_m2": 0.55, "asymmetry": 0.14, "isotope": "101Ru", "quadrupole_coupling_size_MHz": 6.11, "highest_NQR_line_MHz": 1.83}, "Au": {"Vzz_1e21_V_per_m2": 29.8, "asymmetry": 0.17, "Vzz_axis": "along c", "isotope": "197Au", "quadrupole_coupling_size_MHz": 394, "highest_NQR_line_MHz": 198}, "Al1": {"Vzz_1e21_V_per_m2": 2.03, "asymmetry": 0.7, "isotope": "27Al", "quadrupole_coupling_size_MHz": 7.2, "highest_NQR_line_MHz": 2.0}, "Al2": {"Vzz_1e21_V_per_m2": 1.07, "asymmetry": 0.86, "isotope": "27Al", "quadrupole_coupling_size_MHz": 3.8, "highest_NQR_line_MHz": 1.03}}}, "ground_state": {"method": "r²SCAN", "program": "dft", "energy_above_hull_meV_per_atom": 0, "magnetic_order": "none"}, "notes_on_the_results": {"notes": ["By Löwdin's projections in the DFT code, Au's d orbitals hold 9.53 electrons, and dxy + dx²−y² − (dxz + dyz)/2 − dz² is −0.06, with z along the axis of Vzz. These counts move charge from anions to cations, so they compare only between sites with like neighbours, and to about 0.03 electron. A positive imbalance makes Vzz more positive, but uneven p orbitals, which aren't counted, often outweigh it.", "The gradient at Au is less sure than the known error says. Those of linear gold(I) were 11 to 38% too small, and those of square-planar gold(III) up to 1.9 mm/s off, most of all where the measured one is near zero.", "At Ru, Al1 and Al2, a coarser mesh of k-points may change the gradient by up to a quarter, or by 0.04 × 10²¹ V/m² where it is small.", "Where the asymmetry is near 1, Vzz's sign and axis say little.", "The remaining notes are on the crystal's structure and ground state.", "Learned potentials relaxed some other structures of this formula and put them higher, and DFT didn't calculate them, so one may still be lower."]}, "run_times": {"this_property": ["r²SCAN single point with electric field gradients (6 atoms, 4,800 k-points): 1.8 min on 4 vCPUs (Intel Xeon).", "r²SCAN single point with electric field gradients on a coarser k-mesh as a check (6 atoms, 2,100 k-points): 16 s on 4 vCPUs (Intel Xeon).", "r²SCAN single point (6 atoms, 1,080 k-points): 16 s on 4 vCPUs (AMD EPYC).", "Together these used 9.3 vCPU-minutes."]}}